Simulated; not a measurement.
{"formula": "CuSe", "space_group": "P6_3/mmc", "property": "relaxed structure and ground state", "method": {"name": "revPBE+D3", "program": "dft", "in_general": "The crystal is relaxed with density functional theory in a plane-wave PAW code, using revPBE+D3, with spin. That is revPBE, a GGA functional, with the D3(BJ) correction for dispersion forces. DFT starts from a learned potential's guess (PET-MAD or PET-OMat) where that lies near the starting structure, and from the starting structure too where the guess goes far. A few collinear magnetic orders are tried wherever a moment survives, and the relaxation keeps the starting symmetry unless such an order lowers it. All this is at 0 K, for perfectly ordered crystals, without zero-point energy, spin–orbit coupling or a Hubbard U."}, "values": {"volume_Å3_per_atom": 19.21, "density_g_per_cm3": 6.16, "formation_energy_eV_per_atom": 0.015, "band_gap_eV": 0.0, "magnetic_order": "none"}, "structure": {"cell": {"a": 3.951, "c": 17.045}, "sites": [["Cu", "2c", "1/3", "2/3", 0.25], ["Cu", "4f", "1/3", "2/3", 0.6076], ["Se", "2d", "1/3", "2/3", 0.75], ["Se", "4e", 0, 0, 0.0703]], "relaxed_in": "revPBE+D3", "starting_structure": "a calculated one from the Materials Project", "before_relaxation": {"space_group": "P6_3/mmc", "cell": {"a": 4.021, "c": 17.485}, "sites": [["Cu", "2c", "1/3", "2/3", 0.25], ["Cu", "4f", "1/3", "2/3", 0.6077], ["Se", "2d", "1/3", "2/3", 0.75], ["Se", "4e", 0, 0, 0.0695]]}}, "notes_on_the_results": {"notes": ["Relaxed CuSe: space group P6_3/mmc, 12 atoms in the primitive cell, 19.21 Å³ per atom, 6.16 g/cm³", "Neighbours: Cu1 has 3 Se at 2.28 Å [CuSe₃ trigonal plane]. Cu2 has 4 Se (3 at 2.37 and 1 at 2.43 Å) [CuSe₄ tetrahedron, angles 106 to 113°]. Se1 has 5 Cu (3 at 2.28 and 2 at 2.43 Å). Se2 has 3 Cu at 2.37 Å and 1 Se at 2.40 Å. The shortest Cu–Cu distance is 3.33 Å.", "Formation energy: 0.015 eV per atom, from fcc Cu (space group Fm-3m) and trigonal Se (space group P3_121).", "Magnetism: no moments. No lower state came from starting with parallel spins.", "Band gap (revPBE+D3): none, so it is a metal. Its electrons could fill whole bands, but these overlap the next by at least 1.55 eV. The density of states at the Fermi level, averaged over about 0.1 eV, is 0.29 per eV per atom."]}, "run_times": {"this_calculation": ["revPBE+D3 single point, 5 runs (12 atoms): from 11 s (162 k-points, light settings) to 58 s (162 k-points, spin-polarised, light settings) on 4 vCPUs (Intel Xeon), summing to 2.8 min.", "revPBE+D3 relaxation (12 atoms, 300 k-points, 5 steps): 53 s on 4 vCPUs (AMD EPYC).", "revPBE+D3 single point with band energies (12 atoms, 300 k-points, bands at 114 k-points): 58 s on 4 vCPUs (Intel Xeon).", "s-dftd3, D3 dispersion energies at several volumes (12 atoms): 1 s on 4 vCPUs (AMD EPYC).", "Together these used 18 vCPU-minutes."]}}